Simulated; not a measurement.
{"formula": "SrNpF6", "space_group": "Fm-3m", "property": "orbital make-up of the electronic states", "method": {"name": "r²SCAN+U (U = 1 eV on Np), with Löwdin's projections of the states", "program": "dft", "known_error": "We haven't tested it with a U on an f shell, and without a U another choice of orbitals often changes a share by 10 to 60% of itself, and typically moves a centre by 0.1 eV, or by 0.3 for an early metal's d and 0.7 for a metal's p."}, "notes": ["The DFT code projects the states on free atoms' orbitals, made orthogonal by Löwdin's method, and our own script averages over energy, so counts and shares are approximate.", "A shell's centre is the mean energy of the middle 80% of its filled states, over all its element's atoms, and its marks are the means around their 10% and 90% points. Its count includes its share of the bonds, so a formally empty shell has one too.", "What a shell has below the lowest energy that is counted, as in the 2s bands of N, O and F, is left out, so its count can be short.", "Energies are from the valence-band top, and states are counted down to −12 eV. A shell may have gaps between its marks, so its centre is a mean and needn't be a level. Weight in a distant band can pull a mark far out, and the centre too.", "The U lowers the filled states of the shell that it acts on and raises the empty ones, so these figures depend on its size.", "In reality the 5f states of Np are much changed by spin–orbit coupling and by correlation, which are left out, so their figures are only a rough guide.", "The shares of the highest filled and the lowest empty state are means over any states that are degenerate with them. Those within 0.3 eV can differ, since a flatter band nearby can outweigh that state.", "The rest of the states lies in shells that aren't named, such as most elements' outer s, or in no orbital, as between the atoms. Most metals' empty p shells aren't projected on, so their neighbours' counts and shares take in part of that weight.", "The empty d shell of Sr is projected on for the shares, and not for the counts.", "The d shells of Sr and Np are wide enough to take in part of the neighbours' states, so their weight in the filled states can be too high.", "The remaining notes are on the crystal's structure and ground state.", "The ground state's moments on neptunium are the spins alone, without the orbital moments that spin–orbit coupling brings. The real moments on neptunium, and their order, may be quite different, or they may vanish.", "With spin–orbit coupling a gap in r²SCAN+U is usually too narrow, so it needn't be nearer the real one than the gap without.", "r²SCAN+U can choose the wrong magnetic order, or give one to a crystal that really has none."], "caution": "The crystal's structure or ground state is in some doubt; see the notes after the results.", "values": {"filled_shells": {"Np 6d": {"electrons_per_atom": 1.1, "centre_eV": -4.18, "lower_mark_eV": -4.9, "upper_mark_eV": -3.9}, "Np 5f": {"electrons_per_atom": 3.6, "centre_eV": -0.77, "lower_mark_eV": -3.6, "upper_mark_eV": 0.0}, "F 2p": {"electrons_per_atom": 5.5, "centre_eV": -3.52, "lower_mark_eV": -4.5, "upper_mark_eV": -2.9}}, "shares_within_0.3_eV_of_the_valence_band_top_percent": {"Np 5f": 88, "F 2p": 11, "the rest": 1}, "shares_within_0.3_eV_of_the_conduction_band_bottom_percent": {"Np 5f": 93, "F 2p": 5, "the rest": 1}, "shares_of_the_highest_filled_state_percent": {"Np 5f": 87, "F 2p": 13, "the rest": 1}, "shares_of_the_lowest_empty_state_percent": {"Np 5f": 100}, "other_spins_edge_below_the_valence_band_top_eV": 2.8, "other_spins_edge_above_the_conduction_band_bottom_eV": 0.24, "top_and_bottom_have_opposite_spins": false}, "structure": {"cell": {"a": 9.178}, "sites": [["Sr", "4a", 0, 0, 0], ["Np", "4b", 0.5, 0.5, 0.5], ["F", "24e", 0.2631, 0, 0]], "relaxed_in": "r²SCAN+U (U = 1 eV on Np)", "starting_structure": "a calculated one from the Open Quantum Materials Database"}, "ground_state": {"method": "r²SCAN+U", "program": "dft", "energy_above_hull_meV_per_atom": 93, "magnetic_order": "ferromagnetic", "kind_of_order_is_decided_in_this_method": false}, "notes_on_the_results": {"notes": ["The remaining notes are on the crystal's structure and ground state.", "The crystal lies 93 meV per atom above another structure of this formula, one from our own calculations in space group P2_1/m.", "The magnetic order is undecided, since the lowest states are too close to rank with confidence.", "The electrons with a U may settle in several states, and this is the lowest that a search found in this cell."]}, "run_times": {"this_property": ["r²SCAN+U single point with density of states, 2 runs (8 atoms, 5×5×5 k-mesh, 11×11×11 k-mesh for the density of states, spin-polarised): 12 to 13 s each on 16 vCPUs (Intel Xeon).", "Of these, the runs added for the analysis of the shells (methods run: r²SCAN+U) used 3.2 vCPU-minutes.", "Of these, the runs added for the analysis of the band edges (methods run: r²SCAN+U) used 3.5 vCPU-minutes.", "A calculation may also rest on runs that weren't added for it."]}}